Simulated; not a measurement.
{"material": "amorphous SiO₂/largely crystalline HfO₂ with an oxide layer of 50% In and 50% Sr", "family": "dipole layers between amorphous silica and largely crystalline hafnia", "design": {"dopant": "Sr", "codopant": "In", "share": 50}, "added_cations_1e14_per_cm2": {"In": 3.63, "Sr": 3.63}, "method": "Learned potentials made this structure. NEP89 quenched the two films, and PET-MAD relaxed them, and then, with every mass set to 25 u, melted the middle of the stack at 5000 K, held it at 3200 K for 4.5 ps, cooled it to 1400 K in 9 ps and then to 100 K, and relaxed it. r²SCAN at 500 eV (PAW, Γ point, dipole correction) then relaxed it for up to 12 steps, towards 0.12 eV/Å. Atoms tagged 0 stayed where the potentials put them, and those tagged 2 moved as one body. The undoped stacks' and crystalline oxides' values were calculated beforehand in the DFT code, with the same PAW files. A threshold shift is the vacuum step of a blank, which is the same stack with a layer of HfO₂, less this stack's.", "check_against_measurements": "This method missed its check: for six elements, differences between mean shifts were 0.32 V off, where 0.25 was allowed and predicting no change gives 0.44. That supports a large change's direction, and not its size. The other quantities are unchecked. No measured shift was compared for In. Measured with Sr alone, in other stacks: the most negative of five caps of unknown dose (Kirsch et al., Applied Physics Letters, 2008), whose shifts were 0.25 to 0.6 V in size (Sivasubramani et al., VLSI Symposium 2007).", "limits": "There is no silicon channel, gate metal or fixed charge, and the layer was put at the interface by hand. The potentials have no explicit long-range electrostatics. PET-MAD's energies favour large dipoles more than r²SCAN's do, so it probably exaggerates differences between layers. The slab's free faces can set its gap. The melt's height is fixed by an assumed volume for each oxide, which the added thickness mostly repeats.", "note": "This is one small glass. Its step scatters from glass to glass by 0.6 to 1.2 V, depending on the layer, so only the mean of many is a prediction. A state's shares are as the DFT code divides it among the atoms, and another division would give other shares.", "zero_of_the_shifts": "The blank only adds HfO₂ to HfO₂, which should shift nothing, yet its vacuum step lies 0.26 ± 0.05 V from that of the stack with no layer, for an unknown cause. So the zero of these shifts is unsure by about that much, and those from the blank were mostly more negative than the measured ones.", "threshold_shift_of_all_cells_V": {"mean": -0.814, "standard_error": 0.07, "cells": 127, "mean_from_the_stack_with_no_layer": -0.549}, "r2SCAN": {"vacuum_step_hafnia_less_silica_eV": -0.922, "slab_gap_eV": 3.278, "highest_filled_state_shares": {"Si": 0.01, "O": 0.94, "Hf": 0.03, "Sr": 0.0, "In": 0.01}, "lowest_empty_state_shares": {"Si": 0.04, "O": 0.55, "Hf": 0.03, "Sr": 0.05, "In": 0.33}, "threshold_shift_V": -0.497, "largest_force_left_eV_per_angstrom": 0.096, "dopants": {"In": {"effective_coordination_number": 4.39, "oxygen_bond_angstrom": 2.116, "share_of_its_oxygens_on_Si": 0.5, "share_of_its_oxygens_on_Hf": 0.56}, "Sr": {"effective_coordination_number": 4.78, "oxygen_bond_angstrom": 2.537, "share_of_its_oxygens_on_Si": 0.65, "share_of_its_oxygens_on_Hf": 0.53}}, "Si_O_Si_bridges": 41, "oxygens_on_one_Si": 14, "O_O_bonds": 0}, "structure_from_the_learned_potentials": {"cell_angstrom": [10.5, 10.5, 29.0], "elements": "Si O O Si Si Si Si O O Si Si O Si O O O O O O Si O O Si O O O O Si O Si O Si O O O O O O Si O O O Si O Si O Si Si O Si O Si Si O O Si O O O O O O O Si O Si O O O O O O O O O Hf Hf Hf O O O Hf O Hf O Hf O Hf Hf Hf O O O Hf O O Hf Hf O O Hf Hf O O O Hf O O Hf O O Hf O O O O O Hf Hf O O Hf O O Hf O O Hf Hf O O O O O O O O O O O Hf O O O Sr O In In O O O O Sr O O In O Sr O Sr In O", "tags": "000110000011010101110110011001011111011101001111100011011110010010101010121212222212222122112112112121211122111211212122112212222111211211211122111111111111111111", "positions_angstrom": [[0.76, 0.581, 5.959], [4.452, 4.374, 8.125], [8.65, 3.185, 6.848], [3.094, 2.226, 10.961], [9.89, 4.594, 10.635], [4.683, 7.5, 6.659], [5.706, 1.906, 6.052], [0.191, 9.733, 6.666], [2.17, 0.05, 5.307], [8.631, 1.666, 6.259], [6.332, 6.855, 10.685], [4.764, 6.705, 10.303], [9.533, 9.768, 7.808], [9.793, 6.789, 18.109], [4.379, 6.017, 6.046], [9.548, 3.136, 11.256], [1.183, 1.844, 6.884], [7.754, 0.723, 14.456], [9.05, 5.68, 11.609], [3.719, 1.908, 14.088], [5.341, 3.475, 5.787], [5.694, 10.211, 9.53], [7.978, 5.718, 12.881], [3.704, 10.429, 7.562], [3.813, 7.754, 8.014], [1.625, 10.072, 11.365], [0.872, 5.113, 10.946], [9.352, 4.511, 7.452], [2.787, 3.875, 6.148], [1.215, 6.446, 15.387], [4.206, 8.718, 5.668], [0.117, 2.055, 11.77], [10.228, 9.868, 9.3], [8.411, 4.514, 13.963], [5.373, 1.738, 14.267], [6.587, 5.775, 11.9], [7.197, 1.58, 5.509], [6.527, 8.369, 11.248], [3.222, 4.327, 9.201], [0.407, 5.199, 16.246], [8.646, 0.603, 7.502], [3.616, 3.749, 10.648], [1.56, 3.396, 7.096], [2.054, 3.38, 8.641], [3.47, 7.102, 9.422], [3.528, 1.902, 12.476], [6.31, 0.372, 13.837], [2.74, 8.929, 11.599], [2.503, 8.08, 10.225], [7.62, 7.162, 7.807], [9.89, 1.242, 5.266], [4.726, 0.668, 8.592], [5.729, 9.781, 11.119], [1.476, 2.144, 10.908], [8.622, 8.436, 7.804], [0.06, 9.788, 10.897], [7.202, 6.72, 9.324], [3.803, 1.355, 9.772], [2.454, 7.908, 12.814], [9.582, 4.357, 9.048], [0.354, 4.46, 6.817], [5.462, 9.661, 14.454], [4.675, 0.869, 5.332], [4.265, 4.461, 6.501], [6.384, 0.311, 12.176], [3.661, 10.243, 5.936], [2.606, 5.798, 9.16], [8.454, 5.859, 7.223], [2.817, 6.154, 15.425], [5.608, 1.663, 7.669], [4.219, 9.527, 11.653], [6.298, 7.531, 6.92], [7.141, 10.376, 18.069], [6.478, 1.528, 23.732], [9.923, 10.235, 17.96], [5.04, 1.527, 22.206], [6.032, 1.565, 18.593], [10.296, 5.022, 22.202], [6.152, 10.276, 21.919], [8.923, 5.021, 23.67], [3.627, 6.782, 21.727], [10.29, 1.526, 22.203], [3.327, 3.298, 14.844], [5.038, 8.528, 22.212], [3.625, 10.28, 21.724], [7.626, 10.275, 23.304], [8.885, 3.266, 21.719], [3.301, 6.746, 19.571], [7.628, 6.774, 23.304], [7.629, 3.271, 23.302], [7.729, 6.995, 13.831], [4.839, 4.949, 20.082], [3.667, 8.532, 23.684], [0.72, 5.078, 18.438], [5.711, 4.845, 16.13], [8.878, 6.776, 21.719], [0.748, 8.499, 18.214], [8.643, 10.275, 19.593], [1.226, 8.527, 23.731], [9.992, 5.054, 20.099], [2.376, 6.776, 23.308], [8.677, 3.26, 19.622], [6.161, 3.275, 21.911], [10.011, 1.456, 19.938], [0.116, 1.964, 16.037], [3.355, 3.348, 19.557], [0.912, 3.274, 21.911], [6.484, 5.022, 23.732], [3.693, 4.581, 16.394], [4.653, 0.066, 18.025], [4.785, 8.326, 19.866], [2.377, 3.274, 23.305], [4.849, 8.286, 16.642], [1.832, 6.763, 18.081], [0.905, 6.776, 21.918], [10.032, 8.563, 19.994], [0.903, 10.277, 21.918], [8.518, 6.824, 19.647], [2.373, 10.278, 23.308], [8.919, 8.526, 23.674], [4.724, 3.193, 17.993], [5.963, 8.674, 18.279], [3.668, 1.527, 23.68], [3.634, 3.273, 21.722], [6.027, 4.973, 18.307], [6.153, 6.777, 21.92], [1.232, 5.024, 23.731], [10.29, 8.527, 22.204], [5.045, 5.024, 22.207], [10.101, 3.322, 18.2], [7.526, 5.01, 19.721], [7.27, 3.16, 17.939], [8.875, 10.277, 21.717], [2.164, 1.689, 19.283], [4.726, 1.65, 20.116], [6.479, 8.526, 23.734], [2.267, 3.846, 17.698], [7.492, 8.56, 19.804], [1.226, 1.53, 23.733], [7.488, 1.55, 19.971], [0.57, 1.45, 17.968], [2.192, 8.574, 19.676], [3.672, 5.025, 23.676], [8.919, 1.521, 23.677], [10.173, 0.119, 14.471], [7.0, 6.833, 17.952], [0.769, 6.791, 12.085], [3.206, 10.375, 19.592], [2.922, 0.673, 14.772], [9.888, 0.587, 11.662], [0.41, 2.253, 13.349], [4.247, 5.948, 17.946], [5.121, 7.336, 14.319], [0.585, 5.882, 13.959], [0.594, 7.867, 15.867], [0.21, 3.683, 14.767], [10.117, 8.431, 11.617], [8.638, 6.523, 15.956], [1.914, 10.123, 17.463], [7.193, 2.969, 15.358], [3.74, 9.957, 16.179], [2.184, 5.015, 19.949]]}, "structure_after_r2SCAN": {"cell_angstrom": [10.5, 10.5, 29.0], "elements": "Si O O Si Si Si Si O O Si Si O Si O O O O O O Si O O Si O O O O Si O Si O Si O O O O O O Si O O O Si O Si O Si Si O Si O Si Si O O Si O O O O O O O Si O Si O O O O O O O O O Hf Hf Hf O O O Hf O Hf O Hf O Hf Hf Hf O O O Hf O O Hf Hf O O Hf Hf O O O Hf O O Hf O O Hf O O O O O Hf Hf O O Hf O O Hf O O Hf Hf O O O O O O O O O O O Hf O O O Sr O In In O O O O Sr O O In O Sr O Sr In O", "tags": "000110000011010101110110011001011111011101001111100011011110010010101010121212222212222122112112112121211122111211212122112212222111211211211122111111111111111111", "positions_angstrom": [[0.76, 0.581, 5.959], [4.452, 4.374, 8.125], [8.65, 3.185, 6.848], [3.032, 2.232, 10.864], [9.875, 4.605, 10.615], [4.683, 7.5, 6.659], [5.706, 1.906, 6.052], [0.191, 9.733, 6.666], [2.17, 0.05, 5.307], [8.631, 1.666, 6.259], [6.26, 6.841, 10.632], [4.68, 6.694, 10.298], [9.533, 9.768, 7.808], [9.686, 6.782, 17.836], [4.379, 6.017, 6.046], [9.498, 3.166, 11.256], [1.183, 1.844, 6.884], [7.654, 0.692, 14.368], [9.009, 5.738, 11.473], [3.592, 1.833, 13.938], [5.341, 3.475, 5.787], [5.702, 10.201, 9.483], [7.936, 5.757, 12.736], [3.704, 10.429, 7.562], [3.813, 7.754, 8.014], [1.582, 10.085, 11.351], [0.868, 5.088, 10.922], [9.352, 4.511, 7.452], [2.787, 3.875, 6.148], [1.134, 6.452, 15.182], [4.206, 8.718, 5.668], [0.074, 2.053, 11.676], [10.252, 9.866, 9.266], [8.365, 4.577, 13.811], [5.236, 1.67, 14.21], [6.531, 5.726, 11.797], [7.197, 1.58, 5.509], [6.47, 8.345, 11.208], [3.208, 4.348, 9.182], [0.318, 5.214, 16.026], [8.646, 0.603, 7.502], [3.58, 3.763, 10.629], [1.56, 3.396, 7.096], [2.054, 3.38, 8.641], [3.405, 7.105, 9.398], [3.49, 1.818, 12.333], [6.214, 0.334, 13.754], [2.701, 8.947, 11.558], [2.412, 8.067, 10.199], [7.62, 7.162, 7.807], [9.89, 1.242, 5.266], [4.726, 0.668, 8.592], [5.702, 9.769, 11.063], [1.414, 2.138, 10.785], [8.622, 8.436, 7.804], [0.026, 9.802, 10.864], [7.145, 6.71, 9.291], [3.781, 1.367, 9.712], [2.451, 7.92, 12.77], [9.582, 4.357, 9.048], [0.354, 4.46, 6.817], [5.371, 9.591, 14.297], [4.675, 0.869, 5.332], [4.265, 4.461, 6.501], [6.331, 0.326, 12.096], [3.661, 10.243, 5.936], [2.554, 5.803, 9.095], [8.454, 5.859, 7.223], [2.722, 6.118, 15.176], [5.608, 1.663, 7.669], [4.177, 9.527, 11.534], [6.298, 7.531, 6.92], [7.018, 10.353, 17.737], [6.342, 1.514, 23.408], [9.789, 10.22, 17.633], [4.904, 1.512, 21.882], [5.91, 1.549, 18.26], [10.16, 5.008, 21.878], [6.017, 10.261, 21.595], [8.787, 5.006, 23.346], [3.491, 6.768, 21.403], [10.154, 1.512, 21.879], [3.121, 3.235, 14.614], [4.902, 8.514, 21.888], [3.489, 10.266, 21.4], [7.49, 10.261, 22.98], [8.749, 3.252, 21.395], [3.18, 6.736, 19.26], [7.492, 6.76, 22.98], [7.493, 3.257, 22.978], [7.673, 7.065, 13.627], [4.731, 4.914, 19.764], [3.531, 8.518, 23.36], [0.613, 5.067, 18.18], [5.584, 4.847, 15.799], [8.742, 6.762, 21.396], [0.626, 8.487, 17.928], [8.511, 10.26, 19.267], [1.09, 8.513, 23.407], [9.845, 5.052, 19.796], [2.24, 6.762, 22.985], [8.538, 3.261, 19.306], [6.026, 3.26, 21.587], [9.88, 1.433, 19.625], [0.026, 1.966, 15.825], [3.251, 3.345, 19.248], [0.776, 3.26, 21.587], [6.348, 5.008, 23.408], [3.59, 4.533, 16.127], [4.533, 0.028, 17.741], [4.662, 8.3, 19.566], [2.242, 3.26, 22.981], [4.658, 8.198, 16.425], [1.717, 6.752, 17.785], [0.769, 6.762, 21.594], [9.894, 8.565, 19.685], [0.767, 10.263, 21.594], [8.386, 6.816, 19.344], [2.238, 10.263, 22.984], [8.783, 8.512, 23.351], [4.609, 3.172, 17.651], [5.841, 8.661, 17.987], [3.533, 1.513, 23.356], [3.498, 3.259, 21.399], [5.919, 4.969, 17.991], [6.018, 6.763, 21.597], [1.096, 5.01, 23.407], [10.154, 8.513, 21.88], [4.909, 5.01, 21.884], [9.99, 3.32, 17.932], [7.393, 5.005, 19.415], [7.152, 3.171, 17.628], [8.739, 10.263, 21.393], [2.052, 1.683, 19.022], [4.618, 1.65, 19.786], [6.343, 8.511, 23.41], [2.149, 3.817, 17.424], [7.356, 8.555, 19.498], [1.09, 1.516, 23.409], [7.359, 1.536, 19.633], [0.461, 1.434, 17.725], [2.068, 8.557, 19.378], [3.536, 5.011, 23.352], [8.783, 1.507, 23.353], [10.101, 0.075, 14.382], [6.884, 6.825, 17.639], [0.766, 6.826, 11.955], [3.078, 10.362, 19.292], [2.766, 0.59, 14.552], [9.818, 0.603, 11.56], [0.42, 2.203, 13.237], [4.115, 5.891, 17.655], [5.016, 7.24, 14.149], [0.494, 5.889, 13.768], [0.508, 7.884, 15.633], [0.241, 3.672, 14.597], [10.075, 8.451, 11.582], [8.582, 6.553, 15.696], [1.781, 10.123, 17.194], [7.131, 2.995, 15.096], [3.589, 9.868, 15.932], [2.068, 5.006, 19.665]]}, "run_times": ["melt and quench of 2 cells with the learned potential PET-MAD, 64 runs (162 atoms): 3,182 to 5,678 s each on 4 vCPUs (AMD EPYC, Intel Xeon).", "r²SCAN relaxation, 128 runs (162 atoms): 132 to 921 s each on 16 vCPUs (AMD EPYC, Intel Xeon).", "HSE06 single point, 4 runs (162 atoms): 503 to 770 s each on 16 vCPUs (AMD EPYC)."]}